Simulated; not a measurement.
{"series": "F on the dangling bonds in a stack of GeO₂ on Ge(001) (model 2)", "what_changes": "the site", "about": "These values are gathered from the members' own records, and the series may have further members that aren't given here. A pair of members is compared in the methods that have both. The methods disagree on it if two put it in opposite orders, each by more than any stated margin, and it's otherwise too close to tell if one is within that margin. Signs are counted likewise. A percentage is null where the mean size is within the margin. Agreement between methods doesn't show that they're right.", "quantities": [{"quantity": "the binding energy against the free atoms or radicals, in eV, with the Fermi level at mid-gap in Ge", "methods_and_checks": ["Plane-wave PAW DFT, with waves that fade out about a cutoff of 510 eV and end at 561, the one k-point (¼, ¼, ¼) and 0.01 eV of Gaussian smearing. The meta-GGA r²SCAN and the screened hybrid HSE06 each relaxed all the atoms, at a fixed lattice. The learned potential PET-MAD proposed the forms. Each defect is in its lowest held charge, and a group such as OH is whole unless a note says otherwise. A layer's band edges are calculated apart, in the same functional on a k-mesh, and lined up by the potential at its inner atoms. They are the bulk material's, and lack a thin layer's confinement, though a monolayer's are those of the lone sheet. A crystal's have r²SCAN's shift from spin–orbit coupling, which nothing else has, and a glass's lie in the tails of its bands. Against 10 measured activation energies of H₂'s reaction with dangling bonds and of the H's loss, with zero-point terms, HSE06 was 0.35 eV off on average (16% of their size). That missed our marks, but beat predicting no change between like cases. The others' mean misses were: HISS 0.36 eV (17%), r²SCAN 0.39 eV (18%). At the Si and Ge of a channel, its barriers counted from H₂ in the gas were on average 0.33 eV too low (21%), and its energies to free an H atom 0.48 eV too high (18%). Some of the measured barriers count from H₂ dissolved in the oxide, which could move that first error by 0.1 eV (6%) either way. Those are all in Si, SiGe, SiC or SiO₂, and no other material's, passivant's or step's energy was checked. r²SCAN's anharmonic X–H stretches were on average 2.6% from 12 measured ones, some of them on free surfaces. That failed our check, as it did no better between like cases than predicting no change. Against 10 measured levels of dangling bonds at Si and SiC under SiO₂, HSE06 was 0.58 eV off on average (28% of the gap). That failed our check, as it did no better between like cases than predicting no change. On Si its +1/0 levels were on average 0.31 eV too low (28%), and its 0/−1 levels 0.13 eV too high (12%). On SiC those of a C adatom over a second-layer C, which may not be the measured centre, were 2.01 eV too high (62%). Against 46 measured levels of main-group defects in bulk crystals, placed in the middle of such stacks' channels, HSE06 gave a value for 43, and was 0.13 eV off on average (7% of the gap). That missed our marks, but beat predicting no change between like cases. Against 24 measured levels of transition metals placed likewise, HSE06 was 0.18 eV off on average (13% of the gap). That passed our check. Against 9 measured levels in insulators, which are less surely assigned, HSE06 gave a value for 7, and was 0.54 eV off on average (8% of the insulator's calculated gap), mostly too low. That missed our marks, but beat predicting no change between like cases. Against 36 measured valence offsets at insulators, HSE06 was 0.73 eV off on average (36% of their size), mostly too low. That missed our marks, but beat predicting no change between like cases. HSE06's isotropic hyperfine couplings were a median of 22% from 9 measured ones. That missed our marks, but beat predicting no change between like cases. For GeO₂ on Ge(001) (model 2), the HSE06 barrier for holes from Ge into amorphous GeO₂, as a mean over its interfaces, is 0.71 eV (18%) under the median of 3 laboratories' measurements, which span 0.9 eV. "], "members": [{"member": "a dangling bond on Ge, backed by three Ge, at H103, 0.0 Å into the Ge from interface 2, Ge(001) under GeO₂", "note": "At mid-gap HSE06 has the charge −1 when bare, and 0 with the passivant. The stack was built round an H atom at this site, so a larger passivant may have less room than one that was there as the insulator grew.", "HSE06": 3.95, "HISS": 4.2, "r²SCAN": 4.12}, {"member": "a dangling bond on Ge, backed by three Ge, at H98, 2.3 Å into the Ge from interface 1, Ge(001) under GeO₂", "note": "At mid-gap HSE06 has the charge −1 when bare, and 0 with the passivant. The stack was built round an H atom at this site, so a larger passivant may have less room than one that was there as the insulator grew.", "HSE06": 4.31, "HISS": 4.55, "r²SCAN": 4.47}, {"member": "a dangling bond on Ge, backed by two O and one Ge, at H100, 1.2 Å into the amorphous GeO₂ from interface 1, Ge(001) under GeO₂", "note": "At mid-gap HSE06 has the charge +1 when bare, and 0 with the passivant. The stack was built round an H atom at this site, so a larger passivant may have less room than one that was there as the insulator grew.", "HSE06": 4.68, "HISS": 4.83, "r²SCAN": 4.94}], "agreement": {"margin": 0.05, "all methods": {"on_each_member's_sign": {"agree": 3, "disagree": 0}, "on_each_pair's_order": {"agree": 3, "disagree": 0}}, "HISS against HSE06": {"on_each_member's_sign": {"agree": 3, "disagree": 0}, "on_each_pair's_order": {"agree": 3, "disagree": 0}, "mean_difference": 0.213, "mean_absolute_difference_as_percent_of_the_mean_size": 4.9, "mean_absolute_difference_in_changes_between_members_as_percent_of_their_mean_size": 13.7}, "r²SCAN against HSE06": {"on_each_member's_sign": {"agree": 3, "disagree": 0}, "on_each_pair's_order": {"agree": 3, "disagree": 0}, "mean_difference": 0.197, "mean_absolute_difference_as_percent_of_the_mean_size": 4.6, "mean_absolute_difference_in_changes_between_members_as_percent_of_their_mean_size": 13.7}}}, {"quantity": "the energy that passivation takes up, in eV, with atoms exchanged with their elements and the Fermi level at mid-gap in Ge", "methods_and_checks": ["Plane-wave PAW DFT, with waves that fade out about a cutoff of 510 eV and end at 561, the one k-point (¼, ¼, ¼) and 0.01 eV of Gaussian smearing. The meta-GGA r²SCAN and the screened hybrid HSE06 each relaxed all the atoms, at a fixed lattice. The learned potential PET-MAD proposed the forms. Each defect is in its lowest held charge, and a group such as OH is whole unless a note says otherwise. A layer's band edges are calculated apart, in the same functional on a k-mesh, and lined up by the potential at its inner atoms. They are the bulk material's, and lack a thin layer's confinement, though a monolayer's are those of the lone sheet. A crystal's have r²SCAN's shift from spin–orbit coupling, which nothing else has, and a glass's lie in the tails of its bands. Against 10 measured activation energies of H₂'s reaction with dangling bonds and of the H's loss, with zero-point terms, HSE06 was 0.35 eV off on average (16% of their size). That missed our marks, but beat predicting no change between like cases. The others' mean misses were: HISS 0.36 eV (17%), r²SCAN 0.39 eV (18%). At the Si and Ge of a channel, its barriers counted from H₂ in the gas were on average 0.33 eV too low (21%), and its energies to free an H atom 0.48 eV too high (18%). Some of the measured barriers count from H₂ dissolved in the oxide, which could move that first error by 0.1 eV (6%) either way. Those are all in Si, SiGe, SiC or SiO₂, and no other material's, passivant's or step's energy was checked. r²SCAN's anharmonic X–H stretches were on average 2.6% from 12 measured ones, some of them on free surfaces. That failed our check, as it did no better between like cases than predicting no change. Against 10 measured levels of dangling bonds at Si and SiC under SiO₂, HSE06 was 0.58 eV off on average (28% of the gap). That failed our check, as it did no better between like cases than predicting no change. On Si its +1/0 levels were on average 0.31 eV too low (28%), and its 0/−1 levels 0.13 eV too high (12%). On SiC those of a C adatom over a second-layer C, which may not be the measured centre, were 2.01 eV too high (62%). Against 46 measured levels of main-group defects in bulk crystals, placed in the middle of such stacks' channels, HSE06 gave a value for 43, and was 0.13 eV off on average (7% of the gap). That missed our marks, but beat predicting no change between like cases. Against 24 measured levels of transition metals placed likewise, HSE06 was 0.18 eV off on average (13% of the gap). That passed our check. Against 9 measured levels in insulators, which are less surely assigned, HSE06 gave a value for 7, and was 0.54 eV off on average (8% of the insulator's calculated gap), mostly too low. That missed our marks, but beat predicting no change between like cases. Against 36 measured valence offsets at insulators, HSE06 was 0.73 eV off on average (36% of their size), mostly too low. That missed our marks, but beat predicting no change between like cases. HSE06's isotropic hyperfine couplings were a median of 22% from 9 measured ones. That missed our marks, but beat predicting no change between like cases. For GeO₂ on Ge(001) (model 2), the HSE06 barrier for holes from Ge into amorphous GeO₂, as a mean over its interfaces, is 0.71 eV (18%) under the median of 3 laboratories' measurements, which span 0.9 eV. "], "members": [{"member": "a dangling bond on Ge, backed by three Ge, at H103, 0.0 Å into the Ge from interface 2, Ge(001) under GeO₂", "note": "At mid-gap HSE06 has the charge −1 when bare, and 0 with the passivant. The stack was built round an H atom at this site, so a larger passivant may have less room than one that was there as the insulator grew.", "HSE06": -3.18, "HISS": -3.55, "r²SCAN": -3.27}, {"member": "a dangling bond on Ge, backed by three Ge, at H98, 2.3 Å into the Ge from interface 1, Ge(001) under GeO₂", "note": "At mid-gap HSE06 has the charge −1 when bare, and 0 with the passivant. The stack was built round an H atom at this site, so a larger passivant may have less room than one that was there as the insulator grew.", "HSE06": -3.53, "HISS": -3.9, "r²SCAN": -3.62}, {"member": "a dangling bond on Ge, backed by two O and one Ge, at H100, 1.2 Å into the amorphous GeO₂ from interface 1, Ge(001) under GeO₂", "note": "At mid-gap HSE06 has the charge +1 when bare, and 0 with the passivant. The stack was built round an H atom at this site, so a larger passivant may have less room than one that was there as the insulator grew.", "HSE06": -3.91, "HISS": -4.18, "r²SCAN": -4.09}], "agreement": {"margin": 0.05, "all methods": {"on_each_member's_sign": {"agree": 3, "disagree": 0}, "on_each_pair's_order": {"agree": 3, "disagree": 0}}, "HISS against HSE06": {"on_each_member's_sign": {"agree": 3, "disagree": 0}, "on_each_pair's_order": {"agree": 3, "disagree": 0}, "mean_difference": -0.337, "mean_absolute_difference_as_percent_of_the_mean_size": 9.5, "mean_absolute_difference_in_changes_between_members_as_percent_of_their_mean_size": 13.7}, "r²SCAN against HSE06": {"on_each_member's_sign": {"agree": 3, "disagree": 0}, "on_each_pair's_order": {"agree": 3, "disagree": 0}, "mean_difference": -0.12, "mean_absolute_difference_as_percent_of_the_mean_size": 3.4, "mean_absolute_difference_in_changes_between_members_as_percent_of_their_mean_size": 12.3}}}]}